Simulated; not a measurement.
{"formula": "GaSb", "space_group": "F-43m", "property": "a dopant's or impurity's charge states, levels and formation energy", "of": {"defect": "As on Sb's site"}, "series": ["Guests on Sb's site in GaSb (F-43m)", "As on Sb's site in different crystals"], "results": {"r²SCAN+rVV10": {"method": {"name": "r²SCAN+rVV10 supercell at one k-point, searched from several starting structures in PBEsol, corrected for its size, and set against HSE06's band edges, with the energies of the states that are stable or nearly so from a larger supercell of 128 atoms at four k-points", "program": "VASP 6.6.1 for the supercells and the alignment of the band edges, and our DFT code for the host's permittivities, gap in HSE06 and competing phases, with our own scripts for the search, the relaxations and the size correction", "known_error": "As it's run here, against 16 measured levels of s and p elements on a site (12 in Si or Ge), this method was 0.09 eV off on average, or 7% of the gap (34% at worst), where guessing mid-gap is 31% off. That passed our mark. It gave no value for 2 more. The tests of the method as it's run here weren't blind: the calculation, and our rules for which values count, were refined after results on those cases had been seen, though nothing was fitted to them. Formation energies were checked only for 8 interstitial 3d metals in Si, and were 0.43 eV (16%) from measured ones on average, and mostly too low.", "formation_energies": "They are VASP's, all raised by 0.01 eV, which is our DFT code's difference from it on single points at a charge of 0, each with its own elements. That is because VASP's PAW files here are lighter."}, "values": {"host_band_gap_in_HSE06_eV": 0.88, "stable_charges": [0], "transition_levels": [], "formation_energy_with_fermi_level_at_valence_band_top_eV": {"0": 0.2}, "formation_energy_with_fermi_level_in_mid_gap_eV": 0.2, "growth_for_these_energies": {"favours_the_defect": "most", "chemical_potentials_from_elements_at_0_K_eV": {"As": -0.46, "Sb": 0.0}, "in_equilibrium_with": ["solid GaAs from the Materials Project"]}}, "bader_charges": {"method": "Bader's partition of r²SCAN+rVV10's density in our DFT code, on VASP's structures and spins, in units of e. They are usually much smaller than formal charges.", "by_the_cell's_charge": {"0": {"guest": -0.71, "atom_that_it_replaces": -0.37, "nearest_neighbours": [{"element": "Ga", "count": 4, "mean_charge": 0.47, "in_the_perfect_crystal": 0.37}]}}}, "second_code": {"method": "Our DFT code repeated the stable states in r²SCAN+rVV10 as single points on VASP's structures and spins, with its own PAW files and its own energies of the elements. It then searched each for a lower electronic state, with the spin free and the atoms held. The structures, the band edges, any change in a larger supercell and any hydrogen-like estimate are taken from the first calculation, so those aren't checked.", "formation_energy_from_the_elements_in_mid_gap": {"VASP_eV": -0.28, "dft_eV": -0.27, "difference_as_percent": 4.6}, "search_by_charge": {"0": "It found no state more than 0.05 eV lower."}}}, "HSE06": {"method": {"name": "HSE06 supercell at one k-point, with the atoms relaxed from where r²SCAN+rVV10 left them after a search in PBEsol, and corrected for its size, with r²SCAN+rVV10's changes of energy in a larger supercell of 128 atoms at four k-points", "program": "Our DFT code, after the semilocal runs in VASP 6.6.1, with our own scripts for the search, the relaxations and the size correction", "known_error": "As it's run here, against 18 measured levels of s and p elements on a site (13 in Si or Ge), this method was 0.08 eV off on average, or 9% of the gap (36% at worst), and mostly too high, where guessing mid-gap is 32% off. That passed our mark. The tests of the method as it's run here weren't blind: the calculation, and our rules for which values count, were refined after results on those cases had been seen, though nothing was fitted to them."}, "values": {"host_band_gap_eV": 0.88, "stable_charges": [0], "transition_levels": []}}, "DD-RSH-CAM": {"method": {"name": "DD-RSH-CAM supercell at one k-point, with the atoms relaxed from where r²SCAN+rVV10 left them after a search in PBEsol, and corrected for its size, with r²SCAN+rVV10's changes of energy in a larger supercell of 128 atoms at four k-points", "program": "Our DFT code, after the semilocal runs in VASP 6.6.1, with our own scripts for the search, the relaxations and the size correction", "known_error": "As it's run here, against 16 measured levels of s and p elements on a site (13 in Si or Ge), this method was 0.10 eV off on average, or 10% of the gap (42% at worst), and mostly too high, where guessing mid-gap is 31% off. That passed our mark. It gave no value for 2 more. The tests of the method as it's run here weren't blind: the calculation, and our rules for which values count, were refined after results on those cases had been seen, though nothing was fitted to them."}, "values": {"host_band_gap_eV": 1.01, "stable_charges": [0], "transition_levels": []}}}, "formation_energy_from_the_elements_in_mid_gap": {"about": "The guest comes from its element at 0 K, and any atom that it replaces returns to its own, so no compound limits their chemical potentials. The Fermi level is in the middle of HSE06's gap, and each method has its own lowest charge there. The elements have r²SCAN's structures and magnetic orders in each method, but for weak moments and moves worth under 0.05 eV, and any change that r²SCAN found in a larger supercell is added in each. Unless it's noted otherwise, the r²SCAN and rev-vdW-DF2 values are VASP's, shifted by our DFT code's difference from it on single points in r²SCAN. The HSE06 value comes from the same code and supercells as its levels, with no dispersion forces. The rev-vdW-DF2 value comes from single points in VASP on r²SCAN's structures and spins, at each charge within 0.5 eV of the lowest in r²SCAN. HSE06's and rev-vdW-DF2's formation energies haven't been checked against measurements.", "r²SCAN+rVV10": {"program": "VASP, shifted towards our DFT code", "charge": 0, "energy_eV": -0.27}, "HSE06": {"program": "our DFT code", "charge": 0, "energy_eV": -0.28, "by_charge_with_fermi_level_at_valence_band_top_eV": {"0": -0.28}}, "rev-vdW-DF2": {"program": "VASP, shifted towards our DFT code", "charge": 0, "energy_eV": -0.38}, "agreement": {"on_the_sign": "they agree", "spread_eV": 0.11, "spread_as_percent_of_the_mean_size": 35}}, "explaining_quantities": {"about": "These are for the first supercell, and the charges that came out stable, except those whose energy is only an estimate. Each functional relaxes from the last one's structure, and stops once it's predicted to gain under 8 meV more (16 in r²SCAN, after its first step), so distances may be a few hundredths of an Å off its own minimum, or still the last one's. One k-point can split bonds that should be equal, by as much as 6% for a soft centre in a narrow gap, and so a splitting of that size doesn't show a real distortion. A guest's move off its site may be false too. Orbitals are Kohn–Sham ones at the supercell's one k-point, which misses the band edges, and count from that functional's own valence-band top with no correction for the cell's charge, so they aren't transition levels. The nearest atoms needn't all be bonded.", "host_band_edges_on_r²SCAN+rVV10's_structure_with_the_mean_potentials_aligned": {"r²SCAN+rVV10": {"valence_band_top_eV": 0.0, "conduction_band_bottom_eV": 0.5}, "HSE06": {"valence_band_top_eV": -0.2, "conduction_band_bottom_eV": 0.67}}, "host_static_permittivity_in_r²SCAN_principal_values": [16.3, 16.3, 16.3], "r²SCAN+rVV10": {"moments_and_shares": "within VASP's atomic spheres", "nearest_atoms_of_the_replaced_atom_Å": {"Ga": [2.64, 2.64, 2.64, 2.64]}, "by_charge": {"0": {"no_atom_moved_in_this_functional": true, "nearest_atoms_Å": {"Ga": [2.52, 2.52, 2.52, 2.52]}, "guest_off_its_site_Å": 0.0, "largest_move_of_a_host_atom_Å": 0.13, "the_cell's_moment_μB": 0, "highest_filled_orbital": {"eV": -0.15, "percent_on_the_guest": 2}, "lowest_empty_orbital": {"eV": 1.1, "percent_on_the_guest": 7}}}}, "HSE06": {"moments_and_shares": "Hirshfeld's and Voronoi's, in our DFT code", "nearest_atoms_of_the_replaced_atom_Å": {"Ga": [2.64, 2.64, 2.64, 2.64]}, "by_charge": {"0": {"no_atom_moved_in_this_functional": true, "nearest_atoms_Å": {"Ga": [2.52, 2.52, 2.52, 2.52]}, "guest_off_its_site_Å": 0.0, "largest_move_of_a_host_atom_Å": 0.13, "the_cell's_moment_μB": 0, "highest_filled_orbital": {"eV": -0.22, "percent_on_the_guest": 2}, "lowest_empty_orbital": {"eV": 1.52, "percent_on_the_guest": 6}}}}, "DD-RSH-CAM": {"moments_and_shares": "Hirshfeld's and Voronoi's, in our DFT code", "nearest_atoms_of_the_replaced_atom_Å": {"Ga": [2.64, 2.64, 2.64, 2.64]}, "by_charge": {"0": {"no_atom_moved_in_this_functional": true, "nearest_atoms_Å": {"Ga": [2.52, 2.52, 2.52, 2.52]}, "guest_off_its_site_Å": 0.0, "largest_move_of_a_host_atom_Å": 0.13, "the_cell's_moment_μB": 0, "highest_filled_orbital": {"eV": -0.19, "percent_on_the_guest": 2}, "lowest_empty_orbital": {"eV": 1.52, "percent_on_the_guest": 6}}}}}, "structure": {"host": {"relaxed_in": "r²SCAN+rVV10", "relaxed_by": "our DFT code", "cell": {"a": 6.105}, "sites": [["Ga", "4a", 0, 0, 0], ["Sb", "4c", 0.25, 0.25, 0.25]], "starting_structure": "a calculated one from the Materials Project"}, "defect_in_r²SCAN+rVV10": {"supercell_vectors_Å": [[9.157, 0.0, -9.157], [0.0, 9.157, -9.157], [9.157, 9.157, 0.0]], "the_16_nearest_atoms_from_the_guest_by_charge_Å": {"0": [["Ga", -1.45, -1.46, -1.45], ["Ga", 1.45, 1.45, -1.46], ["Ga", 1.45, -1.46, 1.45], ["Ga", -1.46, 1.45, 1.45], ["Sb", -3.03, 0.0, 3.03], ["Sb", -3.03, -3.04, 0.0], ["Sb", 0.0, -3.04, 3.03], ["Sb", 3.03, -3.04, -0.01], ["Sb", 0.0, 3.04, 3.03], ["Sb", -3.04, 3.03, 0.0], ["Sb", -3.03, -0.01, -3.04], ["Sb", 3.03, 0.0, -3.04], ["Sb", 3.04, 3.03, -0.01], ["Sb", 0.01, 3.03, -3.04], ["Sb", 3.04, 0.0, 3.03], ["Sb", 0.01, -3.04, -3.03]]}}}, "notes": {"on all the methods": ["Charges from +2 to −2 were calculated, in a supercell of 54 atoms whose images lie 12.9 Å apart. There, at one mean-value k-point, away from Γ, VASP relaxed 19 defect structures with PBEsol, and then, with r²SCAN+rVV10, the best at each charge that the defect held. A relaxation stops, often at its first step in the second functional, once it is predicted to gain under 4 meV more in the first or 8 meV in the second (16 after its first step), and that gain is counted. One that runs out of steps may have up to 50 meV left. The size correction (after Kumagai and Oba) uses a static permittivity of 16.3. Across a direct gap of only 0.53 eV that permittivity may be too large, and so the correction too small. Of the structures in PBEsol, 4 began from random distortions, at a charge of 0. Where PBEsol left other forms near the best there, the lowest few were relaxed in r²SCAN+rVV10 too. That stage found no clearly lower state that is counted.", "At a charge of 0, it has 4 Ga at 2.52 Å, where Sb had 4 Ga at 2.64 Å.", "An electron that might trap itself beside it wasn't sought.", "Only the nearest neighbours are listed, so longer bonds may be left out.", "Every value leaves out spin–orbit coupling, which in r²SCAN+rVV10 narrows the host's gap by 0.22 eV (42%).", "The host was relaxed with its symmetry kept. On a coarser k-mesh that both codes took, VASP's gap with the supercell's PAW files differs from our DFT code's in HSE06 by +0.007 eV (+0.8%), and in DD-RSH-CAM by +0.060 eV (+5.9%). The conduction-band bottom is set by our DFT code's gap, so depths below it from VASP's cells would change by as much against VASP's own.", "DD-RSH-CAM's share of exact exchange comes from the electronic permittivity in r²SCAN, and wasn't made self-consistent. Fitted to the screening in the random-phase approximation on r²SCAN's bands, its inverse range is 1.16 Å⁻¹.", "The search can still miss a lower structure. In 91 settled defects of a random sample, twelve further random starting structures at each charge that they held lowered the least energy at some Fermi level by over 0.1 eV in 11, in r²SCAN's first supercell. The median of those falls was 0.4 eV (17% of the gap), and the largest 1.9 eV. Counting unstable charges too, 27 of 424 states fell by over 0.1 eV. This record's values include no such further random structures.", "To scale any error here, 0.1 eV is 11% of this crystal's gap in HSE06. The tests and other runs of ours that the methods' notes cite mostly used earlier builds of the programs."], "on r²SCAN+rVV10": ["Aligned by the mean electrostatic potential, HSE06's valence-band top lies 0.20 eV below r²SCAN+rVV10's, and its conduction-band bottom 0.18 eV above r²SCAN+rVV10's, whose gap is 0.50 eV with the supercell's settings. Unless it is said below, a deep level stays put while those edges move, so its depth changes by that edge's shift.", "With r²SCAN+rVV10, VASP also relaxed the states that are stable or nearly so in a larger supercell, of 128 atoms whose images lie 17.3 Å apart, and corrected them likewise. That changed their energies by −0.03 eV at 0. In that cell they and the perfect crystal were last relaxed with four k-points in place of one, which by itself changed their energies by up to 0.01 eV. The results include those changes, while the structures are the first cell's. Any other charge takes the change of the nearest one that was repeated. Counting from the valence-band top, the first cell alone gave no level in the gap.", "The defect is neutral at every Fermi level, with no level in the gap.", "With the Fermi level at the valence-band top, the formation energy is 3.40 eV at a charge of −2. By these runs that charge is never stable, and in a larger cell the defect may not keep it.", "At a charge of −1, where it isn't stable, the last carriers may be the band's own, which only so small a cell holds near the defect.", "The chemical potentials rest on energies at 0 K in r²SCAN+rVV10, by our DFT code, of the elements, the host and any competing phases, each relaxed within its symmetry and searched for lower magnetic states in small cells. Those phases were picked from lists of known and predicted crystals by earlier calculations and learned potentials' estimates, so one may have been missed. Unmeasured cells that seem to be only the host with a little of the guest weren't counted.", "The formation energy depends only on the difference between the two chemical potentials, and other pairs may give the same."], "on HSE06": ["Our DFT code then relaxed the perfect cell and three of the defect's structures in HSE06, on the same lattice but without dispersion forces. The perfect cell's atoms hardly moved. The valence-band top is the perfect cell's highest level, moved by HSE06's step from its k-point to the true top, and the gap of 0.9 eV is HSE06's by our DFT code.", "At each structure's end our DFT code searched for a lower electronic state, with the net spin free. The atoms were held in that search, so it can miss a state that is lower only once they have moved. For the states that count it found none more than 0.03 eV lower.", "With r²SCAN+rVV10, VASP also relaxed the states that are stable or nearly so in a larger supercell, of 128 atoms whose images lie 17.3 Å apart, and corrected them likewise. That changed their energies by −0.03 eV at 0. In that cell they and the perfect crystal were last relaxed with four k-points in place of one, which by itself changed their energies by up to 0.01 eV. HSE06 wasn't run in that cell, and its energies at those charges are given the same changes. Any other charge takes the change of the nearest one that was repeated.", "The defect is neutral at every Fermi level, with no level found in the gap. No positive state was found to be stable in the gap. No negative state was found to be stable in the gap.", "Counting from the valence-band top, the study from r²SCAN+rVV10's energies, in the same gap, has no level in the gap.", "The defect's own relaxation in HSE06 gained 0.00 eV at 0, 0.01 eV at −1 and 0.01 eV at −2."], "on DD-RSH-CAM": ["Our DFT code then relaxed the perfect cell and three of the defect's structures in DD-RSH-CAM, on the same lattice but without dispersion forces. The perfect cell's atoms hardly moved. The valence-band top is the perfect cell's highest level, moved by DD-RSH-CAM's step from its k-point to the true top, and the gap of 1.0 eV is DD-RSH-CAM's by our DFT code. DD-RSH-CAM's share of exact exchange falls from 100% at short range to 7% at long range, which is the inverse of the crystal's electronic permittivity, and is half way between at 0.4 Å.", "At each structure's end our DFT code searched for a lower electronic state, with the net spin free. The atoms were held in that search, so it can miss a state that is lower only once they have moved. For the states that count it found none more than 0.03 eV lower.", "With r²SCAN+rVV10, VASP also relaxed the states that are stable or nearly so in a larger supercell, of 128 atoms whose images lie 17.3 Å apart, and corrected them likewise. That changed their energies by −0.03 eV at 0. In that cell they and the perfect crystal were last relaxed with four k-points in place of one, which by itself changed their energies by up to 0.01 eV. DD-RSH-CAM wasn't run in that cell, and its energies at those charges are given the same changes. Any other charge takes the change of the nearest one that was repeated.", "The defect is neutral at every Fermi level, with no level found in the gap. No positive state was found to be stable in the gap. No negative state was found to be stable in the gap (though the crossing (0/−1) lies only 0.43 eV inside the conduction band).", "Counting from the valence-band top, the study from r²SCAN+rVV10's energies, in HSE06's gap of 0.9 eV, has no level in the gap.", "The defect's own relaxation in DD-RSH-CAM gained 0.00 eV at 0, 0.01 eV at −1 and 0.00 eV at −2."]}, "run_times": ["HSE06 single point, with a search for lower states, in our DFT code (54 atoms): 175 s on 8 vCPUs (AMD EPYC).", "HSE06 relaxation, with a search for lower states, in our DFT code, 4 runs (54 atoms): 77 to 774 s each on 8 vCPUs (AMD EPYC).", "HSE06 band edges of the host in our DFT code (2 atoms): 7 s on 16 vCPUs (AMD EPYC).", "DD-RSH-CAM single point, with a search for lower states, in our DFT code (54 atoms): 216 s on 8 vCPUs (AMD EPYC).", "DD-RSH-CAM relaxation, with a search for lower states, in our DFT code, 4 runs (54 atoms): 134 to 3,624 s each on 8 vCPUs (AMD EPYC, Intel Xeon).", "DD-RSH-CAM band edges of the host in our DFT code (2 atoms): 6 s on 16 vCPUs (AMD EPYC).", "HSE06 single point of a reference in our DFT code, 2 runs (2 atoms): 18 to 28 s each on 8 vCPUs (AMD EPYC).", "r²SCAN+rVV10 single point, with a search for lower states, in our DFT code, 2 runs (54 atoms): 48 to 69 s each on 8 vCPUs (AMD EPYC, Intel Xeon).", "r²SCAN+rVV10 single point of a reference in our DFT code, 2 runs (2 atoms): 8 to 18 s each on 8 vCPUs (Intel Xeon)."]}